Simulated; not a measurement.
{"series": "CH3CH2OH* + Cl* → CH3CH2O* + HCl* on Ir(111)", "what_changes": "the layer that covers the face", "about": "These values are gathered from the members' own records, and the series may have further members that aren't given here. A pair of members is compared in the methods that have both. The methods disagree on it if two put it in opposite orders, each by more than any stated margin, and it's otherwise too close to tell if one is within that margin. Signs are counted likewise. A percentage is null where the mean size is within the margin. Agreement between methods doesn't show that they're right.", "quantities": [{"quantity": "the top above the reactants, in eV", "methods_and_checks": ["Plane-wave PAW DFT. rev-vdW-DF2 made the structures and vibrations, from starts that learned potentials proposed, and r²SCAN+rVV10, optB88-vdW and RPBE are single points on those structures. optB88-vdW is close kin to rev-vdW-DF2, so their agreement shows little. RPBE has no dispersion, so it binds large fragments too weakly, to the slab and to each other. A star marks what is adsorbed. Energies are electronic, with no zero-point energy unless they say so. PET-MAD ran with D3 dispersion. A covered cell keeps its whole layer, and no barrier to getting through that is counted. Against 15 barriers of small molecules on Ru, Rh, Ir and NiAl, derived from measurements (three are those of functionals that match molecular beams, one of them RPBE), the mean absolute error was 0.41 eV (46% of the mean size) in rev-vdW-DF2, 0.50 (55%) in r²SCAN+rVV10, 0.35 (39%) in optB88-vdW and 0.16 (18%) in RPBE. On average rev-vdW-DF2 put the 7 from the gas 0.56 eV (77%) too low, the 5 splittings on the surface 0.29 eV (31%) too low and the 3 recombinations 0.28 eV (22%) too high. In rev-vdW-DF2, 29 differences between them of over 0.2 eV (0.87 on average) were 58% off, and 86% had the right sign. So rev-vdW-DF2 missed our pass mark (0.2 eV and 25%, with differences under 50% off and 85% right in sign). RPBE met it. Trends between faces are barely tested. No measured case had a halogen, a precursor or a large ligand, or was on Mo or a silicide. That check is of clean faces. Among spectators only two values were checked, water's binding among O on Ru and CO's barrier to burning among O on Rh (with 0.44 of a layer, against the measured 0.5), and the mean absolute error was 0.18 eV (20% of the mean size) in rev-vdW-DF2, 0.33 (37%) in r²SCAN+rVV10, 0.18 (21%) in optB88-vdW and 0.27 (30%) in RPBE. These are too few for a pass."], "members": [{"member": "none", "rev-vdW-DF2": 1.34, "r²SCAN+rVV10": 1.52, "optB88-vdW": 1.25, "RPBE": 1.1}, {"member": "Cl*, 8 in the cell, or 7.8 a nm²", "note": "Its own record lists doubts. ", "rev-vdW-DF2": 1.37, "r²SCAN+rVV10": 1.66, "optB88-vdW": 1.46, "RPBE": 1.42}], "agreement": {"margin": 0.05, "all methods but RPBE": {"on_each_member's_sign": {"agree": 2, "disagree": 0}, "on_each_pair's_order": {"agree": 0, "disagree": 0, "too_close_to_tell": 1}}, "all methods": {"on_each_member's_sign": {"agree": 2, "disagree": 0}, "on_each_pair's_order": {"agree": 0, "disagree": 0, "too_close_to_tell": 1}}, "r²SCAN+rVV10 against rev-vdW-DF2": {"on_each_member's_sign": {"agree": 2, "disagree": 0}, "on_each_pair's_order": {"agree": 0, "disagree": 0, "too_close_to_tell": 1}, "mean_difference": 0.235, "mean_absolute_difference_as_percent_of_the_mean_size": 17.3, "mean_absolute_difference_in_changes_between_members_as_percent_of_their_mean_size": null}, "optB88-vdW against rev-vdW-DF2": {"on_each_member's_sign": {"agree": 2, "disagree": 0}, "on_each_pair's_order": {"agree": 0, "disagree": 0, "too_close_to_tell": 1}, "mean_difference": 0.0, "mean_absolute_difference_as_percent_of_the_mean_size": 6.6, "mean_absolute_difference_in_changes_between_members_as_percent_of_their_mean_size": null}, "RPBE against rev-vdW-DF2": {"on_each_member's_sign": {"agree": 2, "disagree": 0}, "on_each_pair's_order": {"agree": 0, "disagree": 0, "too_close_to_tell": 1}, "mean_difference": -0.095, "mean_absolute_difference_as_percent_of_the_mean_size": 10.7, "mean_absolute_difference_in_changes_between_members_as_percent_of_their_mean_size": null}}}]}